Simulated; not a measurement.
{"formula": "EuOs4Sb12", "space_group": "Im-3", "property": "sound speeds, the Debye temperature, and rough estimates of the thermal conductivity", "method": {"name": "Christoffel's equation for sound, starting from the crystal as relaxed in revPBE+D3", "program": "dft", "run_in": "revPBE+D3", "by_quantity": ["Debye temperature, longitudinal speed of sound, transverse speed of sound: revPBE+D3, from the elastic constants"], "in_general": "The elastic constants, from strained cells in the ground state's own method, give the speeds and the Debye temperature. Cahill's model gives the conductivity of a glass, and Slack's formula a rough one for the crystal, with no scattering calculated and the anharmonicity guessed from Poisson's ratio. In our test on 51 measured crystals, with r²SCAN's elastic constants, Slack's was typically off by a factor of 2.6, either way. The ground state's own program gives the stresses. Our own scripts fit the elastic constants to them, and apply the published formulas."}, "values": {"longitudinal_sound_speed_of_a_polycrystal_in_km/s": 4.28, "shear_sound_speed_of_a_polycrystal_in_km/s": 2.27, "Debye_mean_of_the_sound_speeds_in_km/s": 2.51, "highest_sound_speed_in_any_direction_in_km/s": 4.68, "lowest_sound_speed_in_any_direction_in_km/s": 1.96, "acoustic_impedance_of_a_polycrystal_in_MRayl": 42.3, "Debye_temperature_from_the_elastic_constants_in_K": 261, "least_lattice_thermal_conductivity_at_300_K_by_Cahill's_model_in_W/(m_K)": 0.57, "lattice_thermal_conductivity_at_300_K_by_Slack's_formula_in_W/(m_K)": null}, "structure": {"cell": {"a": 9.274}, "sites": [["Eu", "2a", 0, 0, 0], ["Os", "8c", 0.25, 0.25, 0.25], ["Sb", "24g", 0, 0.1565, 0.3422]], "relaxed_in": "revPBE+D3", "starting_structure": "a calculated one from the Materials Project"}, "notes_on_the_results": {"notes": ["Sound, from the elastic constants by the DFT code's revPBE+D3: in a polycrystal 4.28 km/s lengthwise and 2.27 in shear, from a bulk modulus of 113 GPa, a shear modulus of 50.8 GPa and a density of 9.88 g/cm³. Its acoustic impedance is 42.3 MRayl.", "The three waves' speeds in km/s are 4.68, 1.96 and 1.96 along a. Over all directions they range from 1.96 to 4.68.", "Debye temperature: 261 K, from a mean speed of 2.51 km/s, which is over the single crystal's directions and weights the slowest waves most.", "Cahill's model gives 0.57 W/(m K) at 300 K for the conductivity that its lattice would have as a glass, which is roughly the least that it could have.", "In revPBE+D3 it is a metal, whose electrons carry and scatter heat, so Slack's estimate is left out."]}, "run_times": {"this_calculation": ["revPBE+D3 relaxation in a fixed cell for the elastic constants, 3 runs (17 atoms, 9×9×9 k-mesh, spin-polarised): from 68 s (3 steps) to 13 min (6 steps) on 16 vCPUs (AMD EPYC), summing to 24 min."]}}